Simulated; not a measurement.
{"material": "amorphous SiO₂/largely crystalline HfO₂ with an oxide layer of 50% Ba and 50% La, at 3.6×10¹⁴ cations/cm²", "family": "thinner and thicker dipole layers between amorphous silica and largely crystalline hafnia", "design": {"dopant": "La", "codopant": "Ba", "share": 50, "cations": 4}, "added_cations_1e14_per_cm2": {"Ba": 1.81, "La": 1.81}, "method": "Learned potentials made this structure. NEP89 quenched the two films, and PET-MAD relaxed them, and then, with every mass set to 25 u, melted the middle of the stack at 5000 K, held it at 3200 K for 4.5 ps, cooled it to 1400 K in 9 ps and then to 100 K, and relaxed it. r²SCAN at 500 eV (PAW, Γ point, dipole correction) then relaxed it for up to 12 steps, towards 0.12 eV/Å. Atoms tagged 0 stayed where the potentials put them, and those tagged 2 moved as one body. The undoped stacks' and crystalline oxides' values were calculated beforehand in the DFT code, with the same PAW files. A threshold shift is the vacuum step of a blank, which is the same stack with a layer of HfO₂, less this stack's. The blank's layer has as many cations as this one. What HSE06 adds to the blank is taken from a blank with eight. No cell was tested for whether bonds still join the silica to the hafnia.", "check_against_measurements": "At this dose the method failed its check. With La, Al and Y, mean shifts from the blank were 0.165 V off, where predicting no shift gives 0.166, though the three came out in the measured order. From the stack with no layer, which wasn't the check's zero, they were 0.05 V off. The measured values were interpolated or scaled from other doses, and the other elements and quantities are unchecked at this one. No measured shift was compared for Ba. Measured with La alone, in other stacks: −55 mV for each 10¹⁴/cm² (Suarez-Segovia et al., IEEE Electron Device Letters), and −0.35 V from a cap of unknown dose (Sato et al., VLSI Symposium 2008).", "limits": "There is no silicon channel, gate metal or fixed charge, and the layer was put at the interface by hand. The potentials have no explicit long-range electrostatics. PET-MAD's energies favour large dipoles more than r²SCAN's do, so it probably exaggerates differences between layers. The slab's free faces can set its gap. The melt's height is fixed by an assumed volume for each oxide, which the added thickness mostly repeats.", "note": "This is one small glass. Its step scatters from glass to glass by 0.6 to 1.2 V, depending on the layer, so only the mean of many is a prediction. A state's shares are as the DFT code divides it among the atoms, and another division would give other shares.", "zero_of_the_shifts": "The blank only adds HfO₂ to HfO₂, which should shift nothing, yet its vacuum step lies 0.21 ± 0.05 V from that of the stack with no layer, for an unknown cause. So the zero of these shifts is unsure by about that much, and those from the blank were mostly more negative than the measured ones.", "threshold_shift_of_all_cells_V": {"mean": -0.642, "standard_error": 0.069, "cells": 128, "mean_from_the_stack_with_no_layer": -0.429}, "r2SCAN": {"vacuum_step_hafnia_less_silica_eV": -2.006, "slab_gap_eV": 3.566, "highest_filled_state_shares": {"Si": 0.04, "O": 0.94, "Hf": 0.0, "Ba": 0.0, "La": 0.01}, "lowest_empty_state_shares": {"Si": 0.0, "O": 0.44, "Hf": 0.55, "Ba": 0.0, "La": 0.0}, "threshold_shift_V": 0.294, "largest_force_left_eV_per_angstrom": 0.081, "dopants": {"Ba": {"effective_coordination_number": 6.51, "oxygen_bond_angstrom": 2.837, "share_of_its_oxygens_on_Si": 0.5, "share_of_its_oxygens_on_Hf": 0.57}, "La": {"effective_coordination_number": 5.78, "oxygen_bond_angstrom": 2.46, "share_of_its_oxygens_on_Si": 0.73, "share_of_its_oxygens_on_Hf": 0.55}}, "Si_O_Si_bridges": 42, "oxygens_on_one_Si": 12, "O_O_bonds": 0}, "structure_from_the_learned_potentials": {"cell_angstrom": [10.5, 10.5, 29.0], "elements": "Si O Si O O O O Si Si Si O Si Si O O O O O Si O O O Si Si O O Si O O Si Si O Si O O O O O Si O O Si O O O O O Si Si O O O O Si Si O O O O O O Si Si O O O O Si O Si O O O Hf Hf O Hf Hf O Hf Hf O O O O O O O O O Hf Hf Hf O O O O O O O Hf Hf Hf Hf O O O O Hf O O O Hf O O Hf O O O O O Hf O O O O O Hf O O O O Hf O Hf Hf Hf Hf O O O O O Hf Ba O O O O La Ba O La", "tags": "111110010000110110011101010101100001001110000101001011000001110010111011222111211211211111222111121211121212111112122212112122121112111112111221111111111", "positions_angstrom": [[6.372, 6.765, 9.972], [7.281, 9.744, 12.43], [1.752, 4.304, 10.9], [9.577, 8.073, 14.305], [9.807, 10.481, 10.148], [4.228, 0.771, 6.331], [3.615, 0.023, 8.686], [10.131, 6.226, 10.447], [8.544, 1.323, 6.447], [1.654, 8.799, 6.952], [7.317, 7.693, 6.429], [6.32, 3.353, 6.484], [7.792, 4.506, 11.336], [7.184, 3.286, 10.419], [10.498, 6.438, 8.873], [6.694, 5.738, 11.192], [9.132, 4.943, 10.578], [3.289, 8.769, 6.782], [4.272, 9.977, 7.301], [6.713, 8.262, 10.431], [3.575, 1.587, 12.346], [7.756, 10.16, 15.303], [1.027, 1.058, 6.163], [5.902, 3.047, 9.478], [3.034, 5.487, 8.348], [4.833, 2.031, 10.137], [7.544, 6.204, 7.071], [9.625, 7.528, 11.156], [8.376, 9.32, 8.312], [0.643, 7.629, 14.557], [4.847, 1.12, 11.463], [3.107, 3.1, 7.458], [0.102, 6.146, 7.293], [7.594, 2.522, 5.899], [7.888, 10.376, 6.032], [6.156, 1.582, 12.318], [9.104, 5.886, 6.764], [1.35, 9.315, 8.493], [1.978, 1.508, 11.918], [8.863, 1.237, 12.622], [0.958, 5.648, 11.222], [2.081, 4.222, 7.993], [1.308, 1.248, 7.768], [0.946, 4.78, 6.985], [2.177, 1.953, 5.385], [1.268, 0.709, 13.101], [8.712, 1.345, 8.092], [6.05, 8.952, 11.72], [7.343, 9.203, 7.032], [6.665, 4.953, 6.491], [1.512, 3.075, 11.912], [1.139, 9.95, 5.904], [7.346, 0.626, 10.252], [4.013, 5.456, 9.617], [8.544, 0.18, 9.216], [5.803, 9.532, 7.423], [6.145, 2.661, 7.962], [0.892, 7.412, 6.643], [7.179, 6.339, 8.65], [4.888, 10.018, 11.301], [1.454, 3.734, 9.409], [7.544, 0.804, 11.89], [2.012, 0.276, 8.88], [4.918, 3.121, 5.647], [3.326, 4.814, 10.968], [10.025, 1.533, 5.803], [1.895, 0.796, 10.436], [5.257, 7.741, 14.338], [5.218, 4.478, 9.296], [3.613, 2.255, 6.158], [4.739, 6.869, 9.817], [5.39, 7.875, 12.722], [2.046, 9.697, 21.766], [9.052, 8.026, 22.897], [0.313, 5.589, 21.288], [3.838, 6.514, 19.494], [9.055, 2.647, 20.765], [7.39, 0.686, 18.502], [9.061, 4.6, 21.794], [5.167, 2.956, 16.659], [5.504, 7.987, 19.179], [7.302, 6.781, 23.025], [7.812, 5.966, 19.152], [7.297, 1.195, 20.469], [5.55, 1.634, 22.471], [0.819, 8.481, 15.963], [7.3, 8.808, 19.578], [7.765, 4.119, 12.879], [8.694, 7.665, 17.149], [6.665, 7.172, 14.893], [3.793, 0.298, 22.304], [7.294, 0.298, 22.315], [5.549, 8.034, 22.89], [2.211, 9.863, 17.801], [3.768, 3.716, 20.262], [0.124, 0.461, 16.345], [1.548, 8.501, 13.545], [3.804, 9.22, 23.607], [9.02, 10.076, 18.115], [9.052, 1.63, 22.487], [0.527, 0.34, 18.394], [3.796, 0.527, 18.501], [2.794, 5.83, 15.85], [3.812, 5.593, 21.287], [5.31, 2.195, 18.659], [2.051, 1.634, 22.469], [7.324, 3.703, 20.284], [2.041, 7.127, 21.09], [7.219, 6.222, 16.528], [3.84, 1.19, 20.507], [5.59, 2.036, 14.878], [0.409, 8.87, 19.274], [2.065, 2.691, 20.649], [5.563, 4.606, 21.784], [3.868, 9.128, 19.424], [0.291, 0.296, 22.314], [5.543, 7.126, 21.084], [3.802, 6.779, 23.028], [8.987, 2.447, 18.681], [0.298, 9.216, 23.615], [5.759, 10.072, 17.823], [9.34, 9.248, 16.043], [7.292, 9.219, 23.615], [2.044, 1.752, 18.756], [2.062, 4.604, 21.785], [0.303, 6.775, 23.034], [1.132, 6.094, 14.781], [7.317, 5.59, 21.286], [6.323, 4.47, 16.117], [4.765, 9.196, 14.927], [8.942, 4.896, 16.719], [5.551, 9.699, 21.755], [5.904, 0.226, 15.726], [3.52, 4.028, 16.123], [9.217, 4.606, 18.556], [9.058, 7.956, 19.153], [5.512, 2.758, 20.69], [2.048, 8.029, 22.895], [2.435, 6.903, 17.381], [0.267, 3.702, 20.174], [0.166, 1.088, 20.44], [9.055, 7.123, 21.089], [9.046, 9.693, 21.769], [2.27, 7.884, 19.061], [5.228, 4.189, 13.329], [0.0, 6.092, 19.238], [3.996, 1.054, 16.545], [5.75, 7.025, 17.521], [4.135, 6.588, 14.619], [2.208, 10.236, 15.162], [8.68, 2.653, 14.819], [7.022, 1.689, 16.854], [10.128, 9.485, 12.122]]}, "structure_after_r2SCAN": {"cell_angstrom": [10.5, 10.5, 29.0], "elements": "Si O Si O O O O Si Si Si O Si Si O O O O O Si O O O Si Si O O Si O O Si Si O Si O O O O O Si O O Si O O O O O Si Si O O O O Si Si O O O O O O Si Si O O O O Si O Si O O O Hf Hf O Hf Hf O Hf Hf O O O O O O O O O Hf Hf Hf O O O O O O O Hf Hf Hf Hf O O O O Hf O O O Hf O O Hf O O O O O Hf O O O O O Hf O O O O Hf O Hf Hf Hf Hf O O O O O Hf Ba O O O O La Ba O La", "tags": "111110010000110110011101010101100001001110000101001011000001110010111011222111211211211111222111121211121212111112122212112122121112111112111221111111111", "positions_angstrom": [[6.366, 6.787, 9.962], [7.207, 9.757, 12.438], [1.75, 4.324, 10.889], [9.521, 8.151, 14.319], [9.815, 10.489, 10.141], [4.228, 0.771, 6.331], [3.615, 0.023, 8.686], [10.127, 6.235, 10.444], [8.544, 1.323, 6.447], [1.654, 8.799, 6.952], [7.317, 7.693, 6.429], [6.32, 3.353, 6.484], [7.785, 4.529, 11.328], [7.177, 3.308, 10.415], [10.498, 6.438, 8.873], [6.692, 5.766, 11.187], [9.133, 4.95, 10.584], [3.289, 8.769, 6.782], [4.272, 9.977, 7.301], [6.68, 8.289, 10.421], [3.548, 1.616, 12.351], [7.712, 10.286, 15.308], [1.027, 1.058, 6.163], [5.898, 3.068, 9.472], [3.034, 5.487, 8.348], [4.815, 2.071, 10.138], [7.544, 6.204, 7.071], [9.612, 7.536, 11.15], [8.376, 9.32, 8.312], [0.584, 7.709, 14.587], [4.818, 1.159, 11.462], [3.107, 3.1, 7.458], [0.102, 6.146, 7.293], [7.594, 2.522, 5.899], [7.888, 10.376, 6.032], [6.133, 1.605, 12.314], [9.104, 5.886, 6.764], [1.35, 9.315, 8.493], [1.961, 1.537, 11.905], [8.826, 1.233, 12.625], [0.96, 5.668, 11.218], [2.081, 4.222, 7.993], [1.308, 1.248, 7.768], [0.946, 4.78, 6.985], [2.177, 1.953, 5.385], [1.234, 0.749, 13.087], [8.712, 1.345, 8.092], [5.986, 8.977, 11.696], [7.343, 9.203, 7.032], [6.665, 4.953, 6.491], [1.497, 3.103, 11.907], [1.139, 9.95, 5.904], [7.347, 0.627, 10.252], [4.015, 5.468, 9.609], [8.544, 0.18, 9.216], [5.803, 9.532, 7.423], [6.145, 2.661, 7.962], [0.892, 7.412, 6.643], [7.179, 6.339, 8.65], [4.841, 10.06, 11.282], [1.451, 3.741, 9.407], [7.507, 0.806, 11.891], [2.012, 0.276, 8.88], [4.918, 3.121, 5.647], [3.327, 4.826, 10.96], [10.025, 1.533, 5.803], [1.893, 0.815, 10.432], [5.178, 7.843, 14.31], [5.226, 4.502, 9.286], [3.613, 2.255, 6.158], [4.732, 6.884, 9.806], [5.285, 7.912, 12.688], [1.998, 9.803, 21.748], [9.004, 8.131, 22.878], [0.265, 5.695, 21.27], [3.803, 6.632, 19.48], [9.018, 2.74, 20.755], [7.366, 0.847, 18.468], [9.014, 4.705, 21.776], [5.098, 3.075, 16.628], [5.475, 8.112, 19.165], [7.255, 6.886, 23.006], [7.713, 6.108, 19.162], [7.247, 1.308, 20.456], [5.503, 1.739, 22.453], [0.761, 8.592, 15.974], [7.26, 8.916, 19.603], [7.74, 4.154, 12.876], [8.621, 7.777, 17.135], [6.604, 7.298, 14.847], [3.746, 0.404, 22.285], [7.247, 0.403, 22.297], [5.502, 8.14, 22.872], [2.182, 9.962, 17.795], [3.72, 3.823, 20.25], [0.079, 0.568, 16.343], [1.512, 8.546, 13.565], [3.757, 9.326, 23.588], [8.968, 10.178, 18.107], [9.005, 1.735, 22.468], [0.488, 0.431, 18.376], [3.766, 0.63, 18.488], [2.726, 5.916, 15.861], [3.765, 5.698, 21.268], [5.274, 2.327, 18.643], [2.004, 1.739, 22.45], [7.296, 3.826, 20.227], [1.994, 7.232, 21.072], [7.139, 6.356, 16.486], [3.808, 1.302, 20.489], [5.53, 2.159, 14.852], [0.363, 8.964, 19.263], [2.022, 2.794, 20.633], [5.515, 4.712, 21.765], [3.841, 9.248, 19.428], [0.244, 0.401, 22.296], [5.496, 7.232, 21.066], [3.755, 6.884, 23.009], [8.931, 2.515, 18.668], [0.25, 9.321, 23.597], [5.732, 10.197, 17.82], [9.282, 9.36, 16.04], [7.244, 9.324, 23.597], [1.997, 1.848, 18.751], [2.014, 4.709, 21.767], [0.255, 6.88, 23.015], [1.042, 6.168, 14.832], [7.27, 5.696, 21.268], [6.207, 4.62, 16.092], [4.72, 9.312, 14.886], [8.816, 4.992, 16.744], [5.504, 9.804, 21.736], [5.854, 0.346, 15.706], [3.419, 4.105, 16.117], [9.082, 4.705, 18.571], [8.998, 8.069, 19.14], [5.466, 2.866, 20.669], [2.001, 8.135, 22.877], [2.361, 6.988, 17.39], [0.222, 3.79, 20.174], [0.112, 1.183, 20.425], [9.008, 7.228, 21.07], [8.998, 9.799, 21.751], [2.242, 8.007, 19.044], [5.196, 4.307, 13.293], [-0.112, 6.165, 19.228], [3.958, 1.152, 16.532], [5.697, 7.179, 17.485], [4.064, 6.7, 14.649], [2.173, 10.323, 15.132], [8.653, 2.709, 14.794], [6.957, 1.827, 16.821], [10.106, 9.498, 12.118]]}, "run_times": ["melt and quench of 2 cells with the learned potential PET-MAD, 64 runs (153 atoms): 1,863 to 4,908 s each on 4 vCPUs (AMD EPYC, Intel Xeon).", "r²SCAN relaxation, 128 runs (153 atoms): 119 to 816 s each on 16 vCPUs (AMD EPYC, Intel Xeon).", "HSE06 single point, 4 runs (153 atoms): 329 to 444 s each on 16 vCPUs (AMD EPYC)."]}